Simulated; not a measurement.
{"film": "amorphous In–Ga–Zn oxide (In:Ga:Zn = 1:1:2)", "defect": "an added H₂ molecule", "series": "H₂ molecules in amorphous In–Ga–Zn oxide (In:Ga:Zn = 1:1:2), from site to site", "method": "Plane-wave PAW DFT in our DFT code, at the one k-point (¼, ¼, ¼) and at the film's own fixed lattice. r²SCAN found the structures, with the middle of a smooth cutoff at 330 eV in the searches and then at 540 eV. HSE06, DD-PBE0 and HISS are single points at those structures, at 510 eV. DD-PBE0 has 1/ε∞ = 0.28 of exact exchange, by the film's calculated ε∞, and HISS is a double range-separated hybrid. An even number of electrons was relaxed without spin, and then tested for a lower magnetic state in r²SCAN, but in the hybrids only at saddles with a narrow gap. \"HSE06, relaxed\" is no single point, but has each structure converged again in HSE06. At each charge DFT relaxed starting structures about the site, and for a full shell that stayed there a learned potential proposed more. The lowest form at the site was taken, which needn't be the lowest in the cell. Where hops were searched, it then settled, step by step, into any lower minimum that it reaches with its electrons kept, either over less than 0.2 eV or, if that minimum is no hop away, by a way no higher than its lowest hop. Values are for the settled form unless they say otherwise. Only intact H₂ was searched, and a split pair may lie lower. Its turning is treated as a harmonic vibration, which is crude in a wide void. A formation energy has the Fermi level at the conduction edge, counts O from ½O₂ and H from ½H₂ at rest, and has Kumagai and Oba's correction for a charge's images. A level (q/q′) is the Fermi level at which those charges tie. Levels are counted from the same method's conduction edge in the perfect cell, with its atoms at rest, so a negative one is in the gap and a positive one in the band. That edge is at Γ, from a 2×2×2 mesh. Electrons that spread over more than a quarter of the atoms are the band's, and give no value. Atoms' shares and charges, lengths and harmonic wavenumbers are r²SCAN's. A free energy adds the ideal gas and three modes for each atom that comes or goes, and no other change in the film's vibrations or edges. To see whether the glass itself had relaxed, each full shell's form was undone, with any missing O put back in the best of up to 25 holes. A form one hop away wasn't, and may include such a gain. It's the end of one of the lowest few hops, and others may end lower. In, Ga and Zn count as bonded to O within 2.65, 2.35 and 2.5 Å, and to H within 2.45, 2.2 and 2.25. A bond to O is broken or made if it passes that by 0.15 Å on both sides. Coordinates are in Å from the O, the vacant site, the H or the middle of two H.", "film's_making": "The film is modelled by 8 cubic, periodic and stoichiometric cells of 162 atoms, with no surface and no hydrogen of their own. A learned potential cooled each from a melt, at 30 K/ps from 1,900 to 700 K, at no pressure. Most compositions were cooled more slowly, but those like this one then tend to crystallise. r²SCAN relaxed the cells to zero pressure, though a cube keeps a shear stress of about 1 GPa, and aged them: it put a vacancy (neutral, and +2) or a proton at each O, or a hydride beside each metal atom, relaxed, undid that and relaxed again, and kept any form that was over 0.04 eV lower with no O–O or metal–metal bond. A wider search can still find lower ones. A sputtered or ALD film isn't made so, and its structure may differ.", "known_errors": "At 34 sites r²SCAN's search was repeated with twice the effort and another seed. Of their 60 forms, 49 kept their energy within 0.05 eV. Seven came out lower, by up to 0.4 eV (about 30% of r²SCAN's gap), and four higher, by up to 0.75. Forms in five compositions were relaxed again in cells eight times as large, in r²SCAN at the lower cutoff and with no new search. Some bare vacancies then gave their electrons to the band, and fell by 0.4 to 1.5 eV (30% of r²SCAN's gap or more), so the small cell can hold forms that a film wouldn't. They were all three neutral ones whose filled level lay within 0.3 eV of the conduction edge, three of 13 from there to 0.7, and seven of nine at +1 within 0.6, but none of 13 deeper forms. With electrons kept at the defect, 39 levels moved by 0.05 eV (root mean square; 4% of that gap), and 81 formation energies by 0.06, but 20 others, in which more than five atoms move over 0.5 Å, by 0.18 (15%). At the same structures, 16 r²SCAN levels differed in VASP by 0.04 eV, and 40 formation energies by 0.07 (root mean squares; 3 and 5% of the gap). From each method's conduction edge, 29 levels lay on average 0.57 eV higher in r²SCAN than in the RPA with G₀W₀'s edge, and 0.40 higher in HSE06 (19 and 14% of G₀W₀'s gap). DD-PBE0's and HISS's differed from the RPA's by 2 and 5% of it (root mean squares), though their gaps are 17% wider.", "lab_check": "We found no measured energy of H₂ in such a film, so that is unchecked. In crystalline ZnO, r²SCAN's harmonic H–H stretch was 1.4% under the one that measured lines imply.", "cell": {"atoms": "In18 Ga18 Zn36 O90", "side_Å": 12.91, "film's_density_g/cm³": 5.67}, "site": "cell 7, site 97, an O that was chosen beside its cell's widest void", "cell's_gap_eV": {"r²SCAN": 1.4, "HSE06": 2.58, "DD-PBE0": 3.57, "HISS": 3.47, "HSE06, relaxed": 2.64}, "charges": [{"charge": "0", "starting_structures": "33, of which 6 went to another place or bonding", "hydrogen_is": "H₂", "hydrogen": [{"nearest_O_Å": 2.29, "its_metals": "Zn at 2.14 Å (4 O)", "other_H_Å": 0.754, "Bader_charge_e": -0.01}, {"nearest_O_Å": 2.238, "other_H_Å": 0.754, "Bader_charge_e": 0.01}], "from_the_chosen_site_Å": 2.72, "film's_change": {"furthest_move": "O by 0.08 Å"}, "atoms_within_3.5_Å_xyz": "H -0.30 -0.15 -0.17; H 0.30 0.15 0.17; Zn -0.18 -1.90 1.06; O 1.94 1.67 0.09; O -1.92 -1.72 0.19; O 1.79 -0.22 -1.97; O -1.35 2.08 -1.15; O -0.16 -0.83 2.67; Zn 0.30 2.79 -0.31; Ga -2.63 1.51 -0.02; O 1.98 -2.31 0.56; Ga 2.75 -1.38 -0.91; Ga 2.28 1.57 -1.73; O -2.68 0.90 1.77", "H's_wavenumbers_cm⁻¹": [4191, 723, 553, 442, 358, 274], "formation_energy_eV": {"r²SCAN": 0.11, "HSE06": 0.21, "DD-PBE0": 0.19, "HISS": 0.13, "HSE06, relaxed": 0.21}, "a_lower_form_one_hop_away": {"hop": "from H₂ to one H on metal and a hydroxyl", "barrier_in_r²SCAN_eV": 0.42, "formation_energy_eV": {"r²SCAN": -0.33, "HSE06": -0.29, "DD-PBE0": -0.32, "HISS": -0.37, "HSE06, relaxed": -0.29}}, "to_add_for_a_free_energy_eV": {"for its H, against 0.05 bar of H₂": {"100 °C": 0.61, "250 °C": 0.82, "400 °C": 1.03}}}], "note_on_the_runs": "A run of rough relaxations has up to four, with the time of all and the steps of the longest.", "run_times": ["rough r²SCAN relaxations of a search, in our DFT code, 11 runs (162 to 164 atoms): 50 to 475 s each on 8 vCPUs (AMD EPYC).", "relaxations with a learned potential, and not DFT (164 atoms): 3 s on one shared H100.", "r²SCAN relaxation and single point, in our DFT code (164 atoms): 394 s on 8 vCPUs (AMD EPYC).", "single points in HSE06, DD-PBE0, HISS, with the search for lower states, in our DFT code, 2 runs (162 to 164 atoms): 37 to 43 s each on one H200.", "HSE06 relaxation and single point, in our DFT code, 2 runs (162 to 164 atoms): 20 to 21 s each on one H200.", "r²SCAN force constants by finite differences, in our DFT code (164 atoms): 370 s on 8 vCPUs (AMD EPYC).", "the molecule H₂ in each method, in our DFT code (2 atoms): 43 s on one H200.", "r²SCAN relaxation and single point, in our DFT code (162 atoms): 19 s on one H200.", "single points in r²SCAN, HSE06, DD-PBE0, HISS, with the search for lower states, in our DFT code (162 atoms): 115 s on one H200.", "single points in HSE06, with the search for lower states, in our DFT code (162 atoms): 37 s on one H200."]}